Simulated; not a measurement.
{"formula": "U2FeAl20", "space_group": "I-42m", "property": "altermagnetism and spin splitting", "method": {"name": "r²SCAN", "program": "The DFT code and BoltzTraP2 26.3.1", "known_error": "Its classing of a given order agreed with a second analysis for all 137 antiferromagnets in our tests, and r²SCAN overstated the largest splitting by 40% in the one metal that we set against photoemission (Yang et al., arXiv:2405.12575)."}, "notes": ["The remaining notes are on the crystal's structure and ground state.", "r²SCAN puts the magnetic metals Cr, Fe and Co too low in energy beside many of their compounds, so one that has been made can seem unstable, most of all where that element is among its competing phases.", "A partly filled 5f shell has several states in r²SCAN, and a calculation can end in one that is up to 0.1 eV per atom above the lowest, with another gap and another ranking of the magnetic orders. In our tests, r²SCAN's volumes for metals with moments on uranium ran from 4% too small to 7% too large.", "The moments on uranium are the spins alone, without the orbital moment, which opposes the spin and is usually as large or larger. The real moments on uranium, and their order, may be quite different, and in many such metals they vanish.", "DFT can miss strong correlation in the 5f bands of uranium, so the real states at the Fermi level may be quite different.", "r²SCAN can give a metal moments that are too large, or that the real one lacks, and can choose the wrong order."], "structure": {"cell": {"a": 12.59, "c": 10.115}, "sites": [["U", "8i", 0.1649, 0.1649, 0.2511], ["Fe", "4c", 0, 0.5, 0], ["Al", "4d", 0, 0.5, 0.25], ["Al", "4e", 0, 0, 0.2663], ["Al", "8f", 0.1513, 0, 0], ["Al", "8g", 0.1538, 0, 0.5], ["Al", "8i", 0.2276, 0.2276, 0.523], ["Al", "16j", 0.0705, 0.3422, 0.392], ["Al", "16j", 0.0709, 0.341, 0.1058], ["Al", "16j", 0.0886, 0.2375, 0.7531]], "relaxed_in": "r²SCAN", "starting_structure": "a calculated one from the Materials Project"}, "values": {"is_altermagnet": true, "largest_spin_moment_within_a_sphere_μB": 2.09, "wave_type": "d", "mean_splitting_in_the_top_1_eV_of_filled_states_eV": 0.038, "mean_splitting_in_the_bottom_1_eV_of_empty_states_eV": 0.037, "largest_splitting_in_those_filled_states_eV": 0.287, "largest_spin_polarisation_of_a_current_percent": 7, "is_clearly_below_other_sorts_of_order": null, "best_other_order_less_best_altermagnet_meV_per_magnetic_atom": 5.8}, "ground_state": {"method": "r²SCAN", "program": "dft", "energy_above_hull_meV_per_atom": 51, "magnetic_order": "antiferromagnetic"}, "notes_on_the_results": {"notes": ["In the calculated order, spins are parallel out to 5.90 Å, and opposed in all of the U–U pairs at 6.53 Å and in all at 6.56 Å. The real crystal's pattern can be another.", "It is an altermagnet, of d-wave type. No translation or inversion takes one spin's atoms to the other's, but a fourfold rotoinversion does. So the two spins' bands are split, with a sign that changes across two surfaces through Γ. Of the orders that were searched, the best that isn't an altermagnet lies 5.8 meV per U higher. That compares the best order of each sort on the structure and k-points of the search's rougher runs, and so leaves out what each gains by relaxing. An order that alternates from cell to cell is no altermagnet. For each of the 3 distinct ways to double the cell, the one that is most like this order was also run, with no atom moved from this order's own relaxed structure. The lowest of those, which alternates across the (110) planes, lies 12 meV per U higher. The energy that is given for the best other order counts the lowest of the doubled cells too.", "The splittings leave out spin–orbit coupling, and are between each band and the same band of the other spin at its k-point. A mean splitting is over a mesh of 251 k-points that is skewed to keep off the planes where symmetry allows no splitting. The largest splitting found in the top 1 eV of the filled states is 0.29 eV, between −0.55 and −0.26 eV from the Fermi level, at a point near k = (0.5, 0.5, 0.25). Bands are paired in order of energy, which understates a splitting where they cross. By BoltzTraP2, at 300 K and with one relaxation time for both spins, a current is polarised by up to 7%, one way along [1 1 0] and the other way along [1 −1 0]. Here k is in the reciprocal axes of the conventional cell."]}, "run_times": {"this_property": ["r²SCAN single point with band energies (46 atoms, 5×5×5 k-mesh, bands at 125 k-points, spin-polarised): 3.8 min on 16 vCPUs (AMD EPYC).", "BoltzTraP2, band interpolation and Boltzmann transport for one spin (46 atoms, 17 bands, 57 irreducible k-points): 2 s on 16 vCPUs (AMD EPYC).", "r²SCAN single point, 4 runs (spin-polarised): from 62 s (46 atoms, 4×4×4 k-mesh) to 7.0 min (92 atoms, 32 k-points) on 16 vCPUs (AMD EPYC), summing to 12 min.", "Together these used 4.3 vCPU-hours."]}}